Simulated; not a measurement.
{"formula": "K2NiPd3F12", "space_group": "P1", "property": "electric field gradients and quadrupole couplings", "method": {"name": "r²SCAN+U (U = 2.4 eV on Ni)", "program": "our DFT code", "known_error": "In our tests on 74 crystals, none a known magnet or with a U, 83 quadrupole couplings lay typically 10% from the measured ones, but small ones can be far off, and in four salts with nearly degenerate d orbitals Fe's Mössbauer splittings were mostly 1.6 to 3 times too large."}, "notes": ["The gradients are for atoms at rest. Vzz is the tensor's principal value of largest size. A coupling is the size of eQVzz/h, for the isotope's tabulated quadrupole moment Q (Stone, IAEA, INDC(NDS)-0833, 2021). A site's number counts its element's sites in the structure's order.", "The gradient at Ni is less sure than the known error says. In our repeats of gradients over 0.3 × 10²¹ V/m² that passed our other checks, our DFT code's and VASP's sizes differed by over a quarter at 17 of 48 sites of Ni and 12 of 44 of Ir, against 4% of all others.", "The gradients are those of the magnetic state, whose order, uneven filling of the orbitals or slight distortion can give a site a gradient or an asymmetry that the structure's symmetry forbids. Where it makes a site's atoms differ, the largest is given. An NQR line leaves out the hyperfine field of that order, which would split it.", "The remaining notes are on the crystal's structure and ground state.", "r²SCAN+U can choose the wrong magnetic order, or give one to a crystal that really has none."], "caution": "Some of these results are doubtful; see the notes after them.", "structure": {"cell": {"a": 7.344, "b": 7.419, "c": 7.452, "alpha": 86.43, "beta": 60.62, "gamma": 61.1}, "sites": [["K", "1a", 0, 0, 0], ["K", "1a", 0.4574, 0.3357, 0.6618], ["Ni", "1a", 0.8701, 0.5316, 0.1922], ["Pd", "1a", 0.3701, 0.5319, 0.1923], ["Pd", "1a", 0.3736, 0.0292, 0.1902], ["Pd", "1a", 0.8703, 0.5302, 0.6895], ["F", "1a", 0.1195, 0.6119, 0.0882], ["F", "1a", 0.1281, 0.5994, 0.5296], ["F", "1a", 0.1316, 0.2263, 0.1164], ["F", "1a", 0.1429, 0.2151, 0.506], ["F", "1a", 0.2094, 0.8695, 0.262], ["F", "1a", 0.5337, 0.1928, 0.1108], ["F", "1a", 0.6006, 0.8459, 0.8747], ["F", "1a", 0.6214, 0.4521, 0.8533], ["F", "1a", 0.6262, 0.835, 0.252], ["F", "1a", 0.6437, 0.4277, 0.2734], ["F", "1a", 0.7519, 0.5966, 0.4971], ["F", "1a", 0.9865, 0.4545, 0.8852]], "relaxed_in": "r²SCAN+U (U = 2.4 eV on Ni)", "starting_structure": "a calculated one from the Alexandria database"}, "values": {"sites": {"K1": {"Vzz_1e21_V_per_m2": 2.09, "asymmetry": 0.12, "Vzz_axis": "at 72° to its shortest bond (to F)", "isotope": "39K", "quadrupole_coupling_size_MHz": 3.05, "highest_NQR_line_MHz": 1.53}, "K2": {"Vzz_1e21_V_per_m2": 1.99, "asymmetry": 0.12, "Vzz_axis": "at 71° to its shortest bond (to F)", "isotope": "39K", "quadrupole_coupling_size_MHz": 2.9, "highest_NQR_line_MHz": 1.46}, "Ni": {"Vzz_1e21_V_per_m2": -3.18, "asymmetry": 0.43, "isotope": "61Ni", "quadrupole_coupling_size_MHz": 12.5, "highest_NQR_line_MHz": 6.42}, "Pd1": {"Vzz_1e21_V_per_m2": null}, "Pd2": {"Vzz_1e21_V_per_m2": null}, "Pd3": {"Vzz_1e21_V_per_m2": null}, "F1": {"Vzz_1e21_V_per_m2": 8.73, "asymmetry": 0.71}, "F2": {"Vzz_1e21_V_per_m2": 16.0, "asymmetry": 0.5}, "F3": {"Vzz_1e21_V_per_m2": 15.9, "asymmetry": 0.26}, "F4": {"Vzz_1e21_V_per_m2": 17.3, "asymmetry": 0.14}, "F5": {"Vzz_1e21_V_per_m2": 16.9, "asymmetry": 0.48}, "F6": {"Vzz_1e21_V_per_m2": 16.4, "asymmetry": 0.48}, "F7": {"Vzz_1e21_V_per_m2": 17.4, "asymmetry": 0.15}, "F8": {"Vzz_1e21_V_per_m2": 15.5, "asymmetry": 0.5}, "F9": {"Vzz_1e21_V_per_m2": 17.4, "asymmetry": 0.27}, "F10": {"Vzz_1e21_V_per_m2": 8.67, "asymmetry": 0.73}, "F11": {"Vzz_1e21_V_per_m2": 18.7, "asymmetry": 0.25}, "F12": {"Vzz_1e21_V_per_m2": 17.0, "asymmetry": 0.25}}}, "ground_state": {"method": "r²SCAN+U", "program": "our DFT code", "energy_above_hull_meV_per_atom": 59, "magnetic_order": "ferrimagnetic"}, "notes_on_the_results": {"notes": ["In 10²¹ V/m², Vzz comes out as −4.37 (asymmetry 0.47) at Pd1, −19.6 (asymmetry 0.41) at Pd2 and −19.7 (asymmetry 0.37) at Pd3. That isn't given as a value, since it's what is left of large parts that cancel, on which our codes have disagreed.", "The remaining notes are on the crystal's structure and ground state.", "The crystal's structure is within 0.1 Å of space group C2.", "The crystal's relaxation began in space group R-3m with 18 atoms in the primitive cell, and didn't keep that symmetry.", "Against the structure on which the magnetic orders were first compared, the lowest one's relaxation shifts atoms by up to 1.02 Å.", "The crystal has moments on Pd, which has no U, and in our tests on such compounds the gap in r²SCAN+U was typically a third of HSE06's."]}, "run_times": {"this_property": ["Our DFT code, r²SCAN+U single point with electric field gradients (36 atoms, 72 k-points, spin-polarised): 6.7 min on 16 vCPUs (Intel Xeon)."]}}